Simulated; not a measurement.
{"title": "A matched pair for the selective deposition of P-doped Si: PH₃, with no inhibitor, on H-terminated Si(110) and on SiO₂", "precursor": "PH₃ [phosphine]", "series": ["Selective deposition: PH₃ [phosphine], with no inhibitor, on two surfaces. The first is each member in turn, and the second is amorphous SiO₂ with 4.1 OH per nm²", "Selective deposition: each precursor, with no inhibitor, on two surfaces. The first is Si(110), with one H on each top Si atom, and the second is amorphous SiO₂ with 4.1 OH per nm²"], "method": "Plane-wave PAW DFT, on periodic slabs. Learned potentials quenched any glass and proposed the poses and paths, and r²SCAN+rVV10 refined the lowest, so it gives the structures, bond lengths and charges. The other functionals' energies are single points on those structures, with hybrids only where the slab has a gap. A lower pose or path may exist, and only a few sorts of first reaction were searched.", "known_errors": "Such calculations failed our test of whether they predict a measured selectivity. A kinetic rule, which we fixed beforehand, turned their energies into a call of growth on one surface, on the other, or with no selectivity. It was right for 22 of 50 published cases (44%), where always saying “no selectivity” is right for 25. Of the 25 selective cases it got 6 and had 3 backwards, and it called 9 of the other 25 selective. Where all the functionals agreed it was right for 19 of 38. On 24 further cases it got 11, as does that same guess. This tests the slabs, the energies and that rule together, and says nothing of any one energy's accuracy. The simpler comparisons of rates that are given here weren't tested themselves, and neither they nor the methods' agreement should be read as a forecast of whether or where a film grows. Each surface is one small, ideal patch, which is taken to stay as it is. A rate is that of the most reactive site that was found, however scarce, so a face with few such sites can seem as reactive as one with many. Steps, grain boundaries, dirt, later reactions, the precursor's decomposition in the gas and the growth of nuclei are left out, so a ratio of first steps' rates isn't a film's selectivity. This method's transition states missed our check against measurements: r²SCAN+rVV10 put 18 of 19, mostly of small molecules on silicon and metals, lower against the gas than experiments do, and was off by 0.38 eV on average (76% of their mean size, or 3.7 decades in a rate at 250 °C), and rev-vdW-DF2 by 0.30 eV (59%). A second check judged r²SCAN+rVV10's mean errors by pass marks that we fixed beforehand. Its measurements are mostly of small molecules, and its desorptions mostly of weakly bound ones, near 200 K. The 55 free-energy barriers to desorption from metals were 22% off, mostly too high, which passes, but is no better than guessing one value for all (rev-vdW-DF2 was 30% off, mostly too low, and misses). Without Au and Ag r²SCAN+rVV10's error is 32%, which would miss. The 31 on bare oxides and graphite were 18% off, which passes (rev-vdW-DF2 was 29% off, and misses). The 20 prefactors of desorption were 1.5 decades off, mostly too high, which only just passes, but is no better than guessing one value for all. The 16 free-energy barriers to a first reaction on metals were 26% off, mostly too low, which misses (rev-vdW-DF2 was 26% off, mostly too low, and misses). The 14 free-energy barriers to a layer's decomposition on metals were 51% off, mostly too high, which misses, and is no better than guessing one value for all (rev-vdW-DF2 was 50% off, and misses). The worst was four times too high, in a perfect layer that left its fragments no free site, and 3 more layers gave no value. The 10 chances that a precursor reacts at a collision were 4.2 decades off, too high in 8, which misses, and is no better than guessing one value for all (rev-vdW-DF2 was 4.0 decades off, too high in 8, and misses). About half of those references are our estimates from the dose that saturates a face, whereas the calculation is for its best site. The 12 chances that H₂ or CH₄ reacts at a collision with a metal were 1.6 decades off, too high in 12, which passes (rev-vdW-DF2 was 1.0 decades off, too high in 10, and passes). The 43 full layers' densities were 27% off, which misses. On metals the outcome was right for 42 of 43 molecules that react on heating, and 18 of 27 that leave whole, which misses. Another 5 of its slowest cases hadn't ended. No rate was checked for a precursor of Mo, Ru or Hf, on a native oxide, or for any precursor on a layer. The SiO₂ slab isn't in its lowest form. The values here count from the slab as it was prepared, unless they say otherwise.", "definitions": "Energies are electronic ones, in eV, with no zero-point term. A binding energy, a top and a reaction energy count from the surface and the molecule apart, and are negative where they lie lower. A reaction's top is its highest saddle, or what stands in for one, and its products may lie higher still. Its barrier is that top above the whole molecule's bound state, as it's given. No barrier was searched between that state and the gas or a path's start, so the desorption barrier is taken as the binding's size. A reaction's values are those of the site where its path was followed, and its product may lie lower at another. A table of the fastest reaction's rates takes each method's own fastest at each temperature. A star marks what is bound to the surface, and ·H a molecule or ligand that has taken up a hydrogen.", "rates": {"about": "Rates are by transition-state theory, from each named method's energies on r²SCAN+rVV10's structures, with a value for each temperature. The spread is the range of the methods' logarithms. rev-vdW-DF2 and optB88-vdW are close kin, so their agreement shows little. Gases are ideal, with their translation, rigid rotation, symmetry number and spin. Calculated vibrations are r²SCAN+rVV10's harmonic ones, of the whole molecule and of the surface's light atoms that it engages. A small imaginary one counts as real, and any under 50 cm⁻¹ is raised to that. Estimated vibrations come from a rule of ours, which turns a gas's rigid motions into soft vibrations and is fitted to calculated ones, so their prefactors are only typical ones. On 919 calculated states, most of them outside that fit, it misses the free energy's thermal part by 12% on average (about 13-fold in a rate at 280 °C), and by far more with bulky ligands, so it's shifted to match a like calculated state where there is one. Every site is taken to cover 0.2 nm², to match the calculated one, to ignore its neighbours and to trap each molecule that strikes it while it's empty. Desorption follows from that by detailed balance. “At once” marks a constant over kT/h, about 10¹³ s⁻¹, where this theory fails and no spread is given. A reaction's rate is how fast an unreacted site is converted for good, if that were its only reaction. A product can fall back until its by-product leaves, or until a further step uses it up, which is assumed to take a second. Only the time that a site spends unreacted is counted, so a rate can exceed that step's. The rate includes the wait for a molecule, so it can't exceed the collisions, and methods that all reach that limit may still differ on the barrier. Tunnelling, other conformers and a weakly bound molecule's free gliding are left out, so the spread isn't the whole error. These are single steps on an ideal face, and not rates of growth.", "celsius": [400, 500, 600], "pressures_Pa": {"precursor": 10}}, "surfaces": {"H-terminated Si(110)": {"is": "Si(110), with one H on each top Si atom", "slab's_band_edges_from_the_vacuum_eV": {"r²SCAN+rVV10": {"highest_filled": -5.3, "lowest_empty": -3.23}, "HSE06-D3(BJ)": {"highest_filled": -5.52, "lowest_empty": -3.02}}}, "SiO₂": {"is": "amorphous SiO₂ with 4.1 OH per nm²", "note": "This is one patch of 1.5 nm² of one glass, whose sites differ from each other and from other patches'. It has strained small rings, and hollows about 5 Å deep.", "slab's_band_edges_from_the_vacuum_eV": {"r²SCAN+rVV10": {"highest_filled": -8.15, "lowest_empty": -1.93}, "HSE06-D3(BJ)": {"highest_filled": -9.09, "lowest_empty": -1.75}}}}, "precursor_on_the_clean_surfaces": {"H-terminated Si(110)": {"cell": "1.25 nm², 84 atoms before the gas, 2×2 k-points and 510 eV", "whole_molecule": {"held_by": "no bond or hydrogen bond, going by distances", "shortest_distances_Å": {"its P to the face's H": 3.0}, "binding_energy_eV": {"r²SCAN+rVV10": -0.14, "rev-vdW-DF2": -0.16, "optB88-vdW": -0.21, "HSE06-D3(BJ)": -0.21, "ωB97M-V": -0.18, "spread": "0.07 eV (50%)"}, "vibrations": "calculated", "desorption": {"log10_prefactor_per_second_at_500_C": 13.0, "log10_rate_constant_per_second": {"r²SCAN+rVV10": [13.1, 13.1, 13.1], "rev-vdW-DF2": [13.0, 13.0, 13.0], "optB88-vdW": [12.6, 12.7, 12.7], "HSE06-D3(BJ)": [12.6, 12.7, 12.7], "ωB97M-V": [12.8, 12.9, 12.9], "spread": [0.5, 0.4, 0.4]}}}, "fastest_reaction_by_r²SCAN+rVV10_at_500_C": {"equation": "Si–H* + PH₃ → Si–PH₂* + H₂", "sort": "exchange of its H with the face's Si–H", "lengths_at_its_top_Å": {"Si–H, parting": 1.78, "P–H, parting": 1.61, "H–H, forming": 1.07, "P–Si, forming": 2.49}, "barrier_eV": {"r²SCAN+rVV10": 2.19, "rev-vdW-DF2": 2.11, "optB88-vdW": 2.21, "HSE06-D3(BJ)": 2.2, "ωB97M-V": 2.61, "spread": "0.50 eV (23%)"}, "top_eV": {"r²SCAN+rVV10": 2.05, "rev-vdW-DF2": 1.95, "optB88-vdW": 2.0, "HSE06-D3(BJ)": 1.99, "ωB97M-V": 2.43, "spread": "0.48 eV (23%)"}, "reaction_energy_with_the_by_product_in_the_gas_eV": {"r²SCAN+rVV10": -0.17, "rev-vdW-DF2": -0.19, "optB88-vdW": -0.21, "HSE06-D3(BJ)": -0.26, "ωB97M-V": -0.1, "spread": "0.16 eV (94%)"}, "desorption_barrier_of_the_by_product_eV": {"r²SCAN+rVV10": 0.03, "rev-vdW-DF2": 0.05, "optB88-vdW": 0.06, "HSE06-D3(BJ)": 0.05, "ωB97M-V": 0.04, "spread": "0.03 eV"}, "vibrations": "calculated and estimated", "log10_prefactor_per_second_at_500_C": 11.0}, "log10_rate_of_the_fastest_reaction_per_site_per_second": {"r²SCAN+rVV10": [-12.9, -11.0, -9.4], "rev-vdW-DF2": [-12.2, -10.3, -8.9], "optB88-vdW": [-12.6, -10.7, -9.2], "HSE06-D3(BJ)": [-12.5, -10.6, -9.1], "ωB97M-V": [-13.1, -12.6, -11.6], "spread": [0.9, 2.3, 2.7]}, "other_reactions": [{"equation": "PH₃ → PH₂* + H*, opening one of the face's Si–Si bonds", "r²SCAN+rVV10": {"top_eV": 1.74, "reaction_energy_eV": 0.24}, "notes_on_the_results": {"doubts": ["At 500 °C its product mostly falls back."]}}]}, "SiO₂": {"cell": "1.45 nm², 101 atoms before the gas, 1×1 k-points and 540 eV", "whole_molecule": {"held_by": "1 hydrogen bond between its P and the face's H", "shortest_distances_Å": {"its P to the face's H": 2.31}, "bader_charge_of_the_bound_molecule_e": 0.07, "binding_energy_eV": {"r²SCAN+rVV10": -0.48, "rev-vdW-DF2": -0.47, "optB88-vdW": -0.56, "HSE06-D3(BJ)": -0.56, "ωB97M-V": -0.46, "spread": "0.10 eV (21%)"}, "vibrations": "calculated", "desorption": {"log10_prefactor_per_second_at_500_C": 14.3, "log10_rate_constant_per_second": {"r²SCAN+rVV10": [12.0, 12.3, 12.5], "rev-vdW-DF2": [12.1, 12.4, 12.6], "optB88-vdW": [11.4, 11.8, 12.1], "HSE06-D3(BJ)": [11.4, 11.8, 12.1], "ωB97M-V": [12.1, 12.4, 12.6], "spread": [0.7, 0.6, 0.5]}}}, "fastest_reaction_by_r²SCAN+rVV10_at_500_C": {"equation": "O–H* + PH₃ → O–PH₂* + H₂", "sort": "exchange of its H with the face's O–H", "lengths_at_its_top_Å": {"O–H, parting": 1.14, "P–H, parting": 1.73, "H–H, forming": 1.12, "P–O, forming": 1.93}, "barrier_eV": {"r²SCAN+rVV10": 2.99, "rev-vdW-DF2": 2.85, "optB88-vdW": 2.92, "HSE06-D3(BJ)": 3.07, "ωB97M-V": 3.19, "spread": "0.34 eV (11%)"}, "top_eV": {"r²SCAN+rVV10": 2.51, "rev-vdW-DF2": 2.38, "optB88-vdW": 2.36, "HSE06-D3(BJ)": 2.51, "ωB97M-V": 2.73, "spread": "0.37 eV (15%)"}, "reaction_energy_with_the_by_product_in_the_gas_eV": {"r²SCAN+rVV10": 0.12, "rev-vdW-DF2": 0.05, "optB88-vdW": -0.04, "HSE06-D3(BJ)": 0.1, "ωB97M-V": 0.13, "spread": "0.17 eV (142%)"}, "desorption_barrier_of_the_by_product_eV": {"r²SCAN+rVV10": 0.07, "rev-vdW-DF2": 0.06, "optB88-vdW": 0.08, "HSE06-D3(BJ)": 0.07, "ωB97M-V": 0.08, "spread": "0.02 eV"}, "vibrations": "calculated", "log10_prefactor_per_second_at_500_C": 11.0}, "log10_rate_of_the_fastest_reaction_per_site_per_second": {"r²SCAN+rVV10": [-17.0, -15.3, -13.4], "rev-vdW-DF2": [-16.7, -14.4, -12.7], "optB88-vdW": [-16.6, -14.3, -12.5], "HSE06-D3(BJ)": [-16.5, -15.3, -13.4], "ωB97M-V": [-17.4, -16.5, -14.7], "spread": [0.9, 2.2, 2.2]}, "other_reactions": [{"equation": "PH₃ → PH₂* + H*, with the H going to the face's O, opening one of the face's Si–O bonds", "r²SCAN+rVV10": {"top_eV": 1.92, "reaction_energy_eV": 0.66}, "notes_on_the_results": {"doubts": ["At 500 °C its product mostly falls back."]}}]}}, "comparison": {"about": "These are calculated steps on ideal slabs, and no forecast of whether or where a film grows, even where the methods agree. A rule that we built on such steps called 22 of 50 published cases of selective deposition rightly (44%), where always saying “no selectivity” gets 25. What follows comes from the same states as the rates above. The precursor's uptake is how often an empty site gains it for at least a second. Where the bound molecule stays that long, every collision is assumed to count, less any that a calculated saddle before that state turns back. Otherwise it's the collisions times the chance of its likeliest reaction that leaves its central atom there. It has a range where a product can fall back or carry that atom off, or where the whole molecule, if it ignored its neighbours, would fill most sites but leaves within a second, as the further step that uses that state up takes a second or no time. Where r²SCAN+rVV10 has a by-product leave within that second, its calculated exit is the further step, and gives no range.", "log10_of_the_precursor's_uptake_on_H-terminated Si(110)_over_that_on_SiO₂": {"r²SCAN+rVV10": ["0.1 to 5.5", "0.1 to 5.6", "0.2 to 5.1"], "rev-vdW-DF2": ["0.3 to 5.9", "0.3 to 5.3", "0.4 to 4.9"], "optB88-vdW": ["0.1 to 5.7", "0.2 to 5.2", "0.2 to 4.7"], "HSE06-D3(BJ)": ["0.0 to 6.2", "0.0 to 6.6", "0.1 to 6.0"], "ωB97M-V": ["1.3 to 4.3", "-0.3 to 5.6", "-1.0 to 5.4"], "spread": [1.9, 1.4, 1.4]}, "at_500_C": "By r²SCAN+rVV10, on H-terminated Si(110) the precursor is taken up by reacting (Si–H* + PH₃ → Si–PH₂* + H₂), at under 10^-10 s⁻¹, or at about 10^-10 s⁻¹ if the product of another path (PH₃ → PH₂* + H*, opening one of the face's Si–Si bonds), which can fall back, is used up at once. On H-terminated Si(110) every H is taken to stay, but some may leave as H₂ at this temperature, and the uptake at the freed atoms, which is left out, could be far faster and so overturn any lead of the other face's. On SiO₂ the precursor is taken up by reacting (O–H* + PH₃ → O–PH₂* + H₂), at under 10^-10 s⁻¹. Its calculated uptake is left undecided between the two by all 5 methods. It's under 10^-4 s⁻¹ on both by all 5 methods."}, "run_times": {"about": "Measured hours of all the calculations that this pair draws on, most of which other records share. A card is a GPU.", "programs": ["dft", "dft", "PET-MAD-S 1.6.0", "simple-dftd3 1.7"], "r²SCAN+rVV10": {"core_hours": 81.86}, "rev-vdW-DF2": {"core_hours": 6.81}, "optB88-vdW": {"core_hours": 5.79}, "HSE06-D3(BJ)": {"core_hours": 32.9}, "ωB97M-V": {"core_hours": 72.04, "card_hours": 0.01}, "searches, and other runs": {"core_hours": 70.97, "card_hours": 0.1}}}